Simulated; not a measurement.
{"material": "amorphous SiO₂", "defect": "Be in place of Si", "method": "These results are calculated by density functional theory, in the hybrid HSE06 unless a key names another functional. The film is modelled by 6 periodic cells, with no surface, which were chosen from 12 for a low energy, a wide gap and few dangling bonds. First the learned potential PET-MAD-S 1.6 quenched them from the melt at about 80 K/ps, with springs to keep hot anions from pairing. r²SCAN then aged each by keeping whichever of over 100 local disturbances lowered it, and r²SCAN+rVV10 relaxed it to zero stress. Plain r²SCAN then relaxed its atoms once more. Each site is a random Si atom of a cell. The film only relaxes about the defect, and isn't melted or annealed with it, so an impurity that was there during growth may be bonded otherwise. Our plane-wave PAW DFT code relaxed each charge at fixed volume and spin, first in r²SCAN (500 eV) from distorted starts and from the neighbouring charges' structures, and then in HSE06 (450 eV) from the best of those, at the k-point (¼, ¼, ¼), with Γ too for the band edges. Spin–orbit coupling and zero-point motion are left out. Charged cells have Kumagai and Oba's correction, and vertical levels that of Gake et al., both in our own code, with the film's dielectric constants from perturbation theory in r²SCAN, at Γ in one to three of its cells.", "known_error": "In our tests, mostly on vacancies, H and main-group guests in oxides and nitrides, a site's thermodynamic level in HSE06 moved by 0.05 eV in VASP at the same structures (root mean square), by 0.2 in a cell four times as large, and by 0.2 with 60% more starts, which moved a mean of six sites by 0.1. Most hardly moved, and a few by 1 eV or more. Those starts moved HSE06's vertical levels by 0.4 eV, and formation energies in both HSE06 and r²SCAN by 0.2, apart from two sites in Si₃N₄. Where we compared them, HSE06's gaps of such cells lay from about 1.5 eV under measured ones (SiO₂ and AlN) to about 1 over (Nb₂O₅), so whether a level near an edge is in a real film's gap isn't settled.", "check_against_measurements": "In HSE06, eleven vertical levels in amorphous oxides were 0.9 eV from measured absorption, photoemission and detrapping energies (root mean square), which misses our bar of 0.6, though an absorption also has the attraction that these leave out. The error in a change was 1.2 eV, against 2.1 for predicting none. HSE06's thermodynamic levels in two silicate glasses failed against redox potentials in melts: under 80% of pairs were in order, and changes were worse than predicting none. A melt compensates each charge and these cells don't, and the errors follow the defect's charge, by about 1 eV for each unit.", "warnings": ["Some of these results are doubtful; see the notes after them."], "definitions": "A level is the Fermi level at which two relaxed charges are equal in energy, whatever barrier lies between them. A vertical level keeps the atoms of its first charge, and has no attraction between electron and hole. Each method's edges are its own highest filled and lowest empty levels of the same cell with nothing added. They can be tail states, and they and the film's own traps can lie on the miscoordinated atoms that a fast quench leaves. U is the level at which a charge gains an electron less that at which it loses one. It is given only at sites where every carrier is on or beside the defect, and the spin on the Be changes in both steps with no bond between anions made or broken, so its mean needn't be the difference of the mean levels. A carrier counts as spread if under about half of it lies in a sphere of 15 atoms' volume. So small a cell can't hold a shallow, hydrogen-like state. A state with no unpaired electron is spin-restricted. Each method has its own state of each charge, which is the lowest that it found, except that one with a spread carrier has to be 0.7 eV lower to count, and one with a carrier trapped elsewhere 0.5 eV. Charges that weren't tried can be lower, as the film itself can trap further carriers. A bond is any contact within 0.45 Å of the covalent radii's sum that no third atom bridges at over 80°. Formation energies have the Fermi level at the method's own valence edge, and exchange atoms with hcp Be and Si. They leave out what the glass itself gained, where undoing the defect shows a gain. If the Be held all the change, its formal valence would be the charge plus 4. An atom's spin or share is that in its Voronoi cell.", "charges_tried": ["0", "−1", "−2"], "site": "3 of 6", "place_angstrom": [1.47, 5.98, 2.95], "bonds_of_the_Si_that_was_there_in_r2scan": "O at 1.60, O at 1.61, O at 1.62, O at 1.62 Å", "the_host_cells_atoms_by_number_of_bonds_in_r2scan": {"O": {"2": 72}, "Si": {"4": 36}}, "structure_before_relaxing_made_from_the_r2scan_host": {"lattice_angstrom": [[11.573, 0.278, -0.173], [0.278, 11.647, -0.398], [-0.173, -0.398, 12.012]], "positions_angstrom": {"O1": [11.55, 1.8, 0.83], "O2": [6.22, 11.76, 7.34], "O3": [9.06, 4.94, 7.55], "O4": [9.46, 1.67, 4.5], "O5": [2.82, 9.29, 10.07], "O6": [7.83, 0.16, 9.58], "O7": [5.97, 9.45, 3.18], "O8": [5.04, 8.09, 9.3], "O9": [9.36, 8.62, 0.98], "O10": [10.92, 0.62, 6.37], "O11": [7.13, 5.08, 9.16], "O12": [0.29, 8.32, 0.13], "O13": [6.18, 2.17, 6.28], "O14": [11.46, 4.52, 8.47], "O15": [6.84, 6.25, 6.73], "O16": [9.42, 6.23, 2.07], "O17": [9.95, 2.42, 8.13], "O18": [7.97, 3.73, 5.26], "O19": [4.25, 6.67, 6.3], "O20": [4.4, 7.66, 2.12], "O21": [3.64, 11.32, 11.55], "O22": [7.16, 9.54, 8.37], "O23": [1.06, 10.72, 11.32], "O24": [9.03, 8.34, 3.58], "O25": [0.81, 1.28, 8.5], "O26": [10.84, 4.31, 1.14], "O27": [2.21, 3.88, 9.85], "O28": [11.27, 8.5, 5.04], "O29": [9.69, 3.98, 3.41], "O30": [7.28, 8.12, 10.61], "O31": [9.84, 0.25, 11.17], "O32": [7.1, 7.46, 2.0], "O33": [9.38, 9.54, 9.69], "O34": [6.67, 11.41, 4.75], "O35": [1.03, 6.26, 1.43], "O36": [5.77, 2.05, 1.22], "O37": [2.91, 9.65, 0.79], "O38": [0.55, 5.64, 10.83], "O39": [10.62, 11.47, 8.32], "O40": [3.7, 2.53, 2.79], "O41": [3.81, 9.52, 7.5], "O42": [4.88, 0.26, 3.14], "O43": [10.87, 10.9, 0.81], "O44": [11.3, 9.16, 2.58], "O45": [2.97, 0.24, 9.46], "O46": [2.83, 4.79, 7.46], "O47": [3.2, 2.32, 7.94], "O48": [2.83, 7.27, -0.07], "O49": [8.33, 0.5, 6.56], "O50": [5.54, 6.06, 10.92], "O51": [5.14, 8.74, -0.09], "O52": [2.07, 9.24, 5.57], "O53": [10.55, 3.68, 5.95], "O54": [6.18, 2.53, 3.71], "O55": [4.28, 10.4, 4.9], "O56": [2.76, 7.27, 8.41], "O57": [4.34, 1.89, 10.96], "O58": [8.51, 7.28, 8.47], "O59": [1.81, 7.33, 3.75], "O60": [1.57, 6.69, 6.22], "O61": [5.64, 11.17, 9.85], "O62": [9.91, 10.68, 4.3], "O63": [0.06, 3.0, 11.02], "O64": [4.72, 4.18, 9.17], "O65": [2.75, 4.99, 2.92], "O66": [5.87, 7.0, 4.3], "O67": [11.7, 5.56, 3.37], "O68": [1.82, 3.33, 1.11], "O69": [5.49, 4.56, 5.28], "O70": [2.43, 0.01, 6.89], "O71": [6.23, 3.59, 11.29], "O72": [4.28, 4.17, 0.85], "Si73": [10.28, 3.91, 7.55], "Si74": [9.55, 11.15, 9.48], "Si75": [2.54, 10.13, 11.44], "Si76": [1.23, 6.99, 0.02], "Si77": [10.85, 9.31, 1.02], "Si78": [2.36, 0.97, 8.18], "Si79": [3.82, 8.29, 0.74], "Si80": [5.73, 7.65, 10.69], "Si81": [1.28, 7.89, 5.18], "Si82": [9.57, 0.42, 5.51], "Si83": [10.37, 9.19, 3.91], "Si84": [8.11, 8.6, 9.3], "Si85": [7.85, 5.89, 7.96], "Si86": [3.59, 8.6, 8.82], "Si87": [5.63, 6.13, 5.65], "Si88": [6.75, 11.07, 8.69], "Si89": [8.7, 7.67, 2.13], "Si90": [5.91, 4.7, 10.13], "Si91": [0.65, 4.19, 10.08], "Si92": [2.87, 6.34, 7.09], "Si93": [5.47, 10.8, 3.89], "Si94": [10.89, 1.11, 7.92], "Si95": [5.82, 7.87, 2.92], "Si96": [3.24, 10.19, 6.12], "Si97": [6.72, 0.65, 6.44], "Si98": [4.03, 0.35, 10.66], "Si99": [0.32, 3.05, 0.6], "Si100": [9.45, 3.27, 4.8], "Si101": [10.43, 5.05, 2.49], "Si102": [5.29, 3.13, 0.09], "Si103": [3.26, 3.78, 8.63], "Si104": [3.12, 3.77, 1.92], "Si105": [5.14, 1.8, 2.71], "Si106": [6.44, 3.27, 5.12], "Si107": [11.2, 0.36, 0.21], "Be108": [1.47, 5.98, 2.95]}}, "gap_in_hse06_ev": 7.48, "gap_in_r2scan_ev": 6.37, "levels": [{"charges": "0/−1", "above_valence_edge_in_hse06_ev": 3.25, "below_conduction_edge_in_hse06_ev": 4.23, "above_valence_edge_in_r2scan_ev": 2.13, "notes_on_hse06": ["Here the spin changes on the atoms beside the Be, and hardly on the Be itself."]}, {"charges": "−1/−2", "above_valence_edge_in_hse06_ev": 3.84, "below_conduction_edge_in_hse06_ev": 3.64, "above_valence_edge_in_r2scan_ev": 3.04, "notes_on_hse06": ["Here the spin changes on the atoms beside the Be, and hardly on the Be itself."]}], "vertical_levels": [{"from_charge": "0", "to_charge": "−1", "above_valence_edge_in_hse06_ev": 8.2, "below_conduction_edge_in_hse06_ev": -0.72, "notes_on_hse06": ["Here it lies within the conduction band."]}, {"from_charge": "−1", "to_charge": "0", "above_valence_edge_in_hse06_ev": 0.97, "below_conduction_edge_in_hse06_ev": 6.51}, {"from_charge": "−1", "to_charge": "−2", "above_valence_edge_in_hse06_ev": 5.89, "below_conduction_edge_in_hse06_ev": 1.59}, {"from_charge": "−2", "to_charge": "−1", "above_valence_edge_in_hse06_ev": 2.62, "below_conduction_edge_in_hse06_ev": 4.86}], "states_in_hse06": [{"charge": "0", "unpaired_electrons": 0, "carriers": "on or beside the defect", "lowest_of_the_charges_tried_at_fermi_levels": "below 3.25 eV", "formation_energy_in_r2scan_ev": 5.64, "bonds_of_the_added_Be": "O at 1.47, O at 1.47, O at 1.70 Å", "new_bonds_between_anions": ["O35–O67 at 1.42 Å"], "other_minima": [{"uncorrected_energy_over_this_in_hse06_ev": 1.1, "unpaired_electrons": 2}], "unpaired_electrons_tried_in_either_method": [0, 2], "starts": {"HSE06": 3, "r²SCAN": 21}, "largest_force_ev_per_angstrom": 0.012, "relaxed_positions_of_atoms_that_moved_over_0.15_angstrom": {"O1": [11.53, 1.67, 0.95], "O2": [6.37, 11.93, 7.34], "O4": [9.75, 1.79, 4.41], "O7": [6.06, 9.54, 3.27], "O9": [9.37, 8.42, 1.01], "O12": [0.28, 8.13, 0.28], "O13": [6.48, 2.38, 6.24], "O14": [11.38, 4.46, 8.68], "O16": [8.98, 5.98, 2.17], "O18": [8.23, 3.84, 4.89], "O20": [4.39, 7.8, 2.26], "O26": [10.65, 4.16, 1.01], "O29": [10.46, 4.26, 3.58], "O34": [6.64, 11.57, 4.79], "O35": [1.05, 6.04, 1.73], "O38": [0.54, 5.43, 11.09], "O43": [10.74, 10.76, 0.62], "O48": [2.79, 7.09, 0.26], "O49": [8.44, 0.63, 6.43], "O53": [10.67, 3.69, 6.08], "O59": [1.89, 7.48, 3.73], "O63": [0.24, 2.8, 11.14], "O65": [3.02, 5.04, 3.02], "O66": [5.92, 7.15, 4.4], "O67": [11.35, 6.46, 2.16], "O68": [1.67, 3.32, 1.48], "O69": [5.72, 4.63, 5.1], "O72": [4.11, 4.06, 0.79], "Si76": [1.2, 6.83, 0.22], "Si82": [9.7, 0.5, 5.41], "Si91": [0.68, 4.05, 10.21], "Si95": [5.82, 7.98, 3.02], "Si97": [6.84, 0.81, 6.41], "Si99": [0.31, 2.92, 0.73], "Si100": [9.78, 3.38, 4.76], "Si101": [10.33, 5.12, 2.24], "Si106": [6.68, 3.36, 4.96], "Be108": [2.17, 6.24, 3.0]}}, {"charge": "−1", "unpaired_electrons": 1, "carriers": "on or beside the defect", "lowest_of_the_charges_tried_at_fermi_levels": "above 3.25 eV and below 3.84 eV", "formation_energy_in_r2scan_ev": 7.78, "correction_included_in_hse06_ev": 0.5, "bonds_of_the_added_Be": "O at 1.54, O at 1.55, O at 1.61, O at 1.80 Å", "atoms_with_most_spin": [{"atom": "O35", "spin": 0.72, "from_the_added_atom_angstrom": 1.8, "bonds": "Si at 1.64, Be at 1.80 Å"}, {"atom": "O67", "spin": 0.23, "from_the_added_atom_angstrom": 1.6, "bonds": "Si at 1.59, Be at 1.61 Å"}], "other_minima": [{"uncorrected_energy_over_this_in_hse06_ev": 0.13, "unpaired_electrons": 1}, {"uncorrected_energy_over_this_in_hse06_ev": 0.31, "unpaired_electrons": 1}], "unpaired_electrons_tried_in_either_method": [1], "starts": {"HSE06": 3, "r²SCAN": 14}, "largest_force_ev_per_angstrom": 0.027, "relaxed_positions_of_atoms_that_moved_over_0.15_angstrom": {"O16": [9.32, 6.18, 1.95], "O29": [9.89, 4.09, 3.48], "O35": [0.09, 5.56, 3.39], "O48": [2.76, 7.2, 0.07], "O59": [1.91, 7.48, 3.66], "O67": [12.54, 6.39, 1.37], "Si76": [1.15, 6.9, 0.17], "Be108": [1.74, 6.12, 2.95]}}, {"charge": "−2", "unpaired_electrons": 0, "lowest_of_the_charges_tried_at_fermi_levels": "above 3.84 eV", "formation_energy_in_r2scan_ev": 10.82, "correction_included_in_hse06_ev": 1.85, "bonds_of_the_added_Be": "O at 1.62, O at 1.62, O at 1.62, O at 1.64 Å", "unpaired_electrons_tried_in_either_method": [0], "starts": {"HSE06": 2, "r²SCAN": 9}, "largest_force_ev_per_angstrom": 0.041, "relaxed_positions_of_atoms_that_moved_over_0.15_angstrom": {"O18": [7.98, 3.62, 5.4], "O26": [10.83, 4.15, 1.36], "O29": [9.57, 4.21, 3.52], "O35": [0.15, 5.36, 3.69], "O44": [11.27, 9.34, 2.59], "O49": [8.32, 0.66, 6.49], "O59": [1.8, 7.44, 3.59], "O63": [0.05, 3.1, 11.15], "O67": [12.47, 6.33, 1.25], "Si76": [1.17, 6.9, 0.15], "Si81": [1.32, 7.88, 5.0], "Si101": [10.55, 5.15, 2.61]}}], "notes_on_the_results": {"warnings": ["HSE06 often shares a hole between two O in silica, as at five of our six sites of Al there, where spin resonance finds it on one."]}}